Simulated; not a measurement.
{"step": "SiFI2* → SiFI* + I*", "face": "Mo₃Si(110)", "about": "Part of a network of reactions for the thermal atomic layer deposition of Mo3Si on itself. The slab was cut from the crystal at rev-vdW-DF2's lattice (a = 4.891 Å), and is 6.7 Å thick, with its lowest 44% of atoms held and Si outermost. In rev-vdW-DF2 it had the lowest surface energy of 15 endings of 5 low-index faces that aren't polar, each in its smallest cell, at chemical potentials midway between those of the film's equilibria with its two neighbouring solids. In rev-vdW-DF2's tests of this slab with Cl, CO and an adatom, a finer k-mesh than the energies' moved an energy of adsorption by up to 0.008 eV (0.5%), a wider cell (where the site was the same) by 0.005 eV (0.3%), and more held layers by 0.05 eV (3.1%), where the percentages are of those energies' mean size.", "method": "Plane-wave PAW DFT in our DFT code. rev-vdW-DF2 made the structures and vibrations, from starts that learned potentials proposed, and r²SCAN+rVV10, optB88-vdW and RPBE are single points on those structures. optB88-vdW is close kin to rev-vdW-DF2, so their agreement shows little, and RPBE has no dispersion, so it binds large fragments too weakly. A star marks what is adsorbed. Each fragment is alone in its cell on a clean face, where a film that grows is crowded and rough. Energies are electronic, with no zero-point energy unless they say so. The slab is Mo48Si24, with its lowest 32 atoms held, in a cell of 1.35 nm² by 22.5 Å, with a dipole correction. Its k-mesh is 2×2 shifted for structures and 3×3 shifted for energies, which are extrapolated from a Gaussian smearing of 0.2 eV. Each energy had a search for lower electronic states. rev-vdW-DF2's also tested for a magnet, and the other methods have spin only where it found one. Wavenumbers are with the slab held still, so by the reduced mass the stretch of a bond to one of its atoms is too low, by up to about half where that atom is much the lighter. Reactants and products are each at their lowest found, and apart, from runs that aren't among those timed here. Atoms count as bonded within 1.22 times the sum of their covalent radii plus 0.1 Å, and hollows of different stacking aren't told apart.", "search": "The learned potential PET-MAD began 18 scans and 40 guesses with the bonds half made, and refined the lowest, which it also tried at 24 other places. Another learned potential climbed from 32 copies of the lowest tops. DFT tried 2 of the lowest paths, and a lower one may exist. Moves between sites and conformers are taken to be faster than the step. One calculator jumped between all these structures, which is the likely cause of any warning on its trajectory's energy.", "known_errors": ["Against 15 barriers of small molecules on Ru, Rh, Ir and NiAl, derived from measurements (three are those of functionals that match molecular beams, one of them RPBE), the mean absolute error was 0.41 eV (46% of the mean size) in rev-vdW-DF2, 0.50 (55%) in r²SCAN+rVV10, 0.35 (39%) in optB88-vdW and 0.16 (18%) in RPBE. On average rev-vdW-DF2 put the 7 from the gas 0.56 eV (77%) too low, the 5 splittings on the surface 0.29 eV (31%) too low and the 3 recombinations 0.28 eV (22%) too high. In rev-vdW-DF2, 29 differences between them of over 0.2 eV (0.87 on average) were 58% off, and 86% had the right sign. So rev-vdW-DF2 missed our pass mark (0.2 eV and 25%, with differences under 50% off and 85% right in sign). RPBE met it. Trends between faces are barely tested. No measured case had a halogen, a precursor or a large ligand, or was on Mo or a silicide.", "A random 162 steps were searched again on PET-MAD alone, about three times as hard and from another seed. In rev-vdW-DF2 its top was over 0.1 eV lower (about 14% of a typical barrier) in 24, and that much higher in 11. Only 10 of the lower ones were converged saddles that lead to the products, and those were at most 0.5 eV lower.", "As a test of the program alone, VASP made r²SCAN+rVV10 single points on the same structures for 1099 steps of smaller fragments without spin. Its barriers differed from our DFT code's by a mean 0.004 eV (0.6% of their mean size), and by at most 0.03."], "outcome": "The top is a saddle that was converged on DFT's forces, with a negative curvature along its mode. DFT relaxations from its two sides gave the structures before and after it. Those could stop at 0.05 eV/Å, so either may be a shelf and no true minimum.", "top_above_the_reactants_eV": {"rev-vdW-DF2": 0.22, "r²SCAN+rVV10": 0.23, "optB88-vdW": 0.23, "RPBE": 0.25, "range": "0.03 eV, 13% of their mean size (0.01 eV without RPBE)"}, "reaction_energy_eV": {"rev-vdW-DF2": 0.14, "r²SCAN+rVV10": 0.11, "optB88-vdW": 0.15, "RPBE": 0.09, "range": "0.06 eV, 49% of their mean size (0.04 eV without RPBE)", "signs": "agree"}, "rates": {"about": "By transition-state theory, at kT/h over the highest in free energy of the top and the two sides, with no tunnelling, diffusion or count of equivalent paths. Where two fragments meet, a constant is per site, and is to be multiplied by both coverages. The adsorbate's atoms vibrate harmonically on a rigid slab, with imaginary modes and those under 50 cm⁻¹ raised to that, which understates the entropy of what is loosely bound.", "°C": [200, 300, 400], "forward": {"rev-vdW-DF2_zero_point_change_to_the_top_eV": -0.01, "rev-vdW-DF2_prefactor_over_the_top_at_300_°C_per_s": "4.3e+12", "log10_rate_constant_per_s": {"rev-vdW-DF2": [10.4, 10.8, 11.1], "r²SCAN+rVV10": [10.3, 10.7, 11.0], "optB88-vdW": [10.3, 10.7, 11.0], "RPBE": [10.1, 10.6, 10.9], "range": [0.3, 0.2, 0.2], "range_without_RPBE": [0.1, 0.1, 0.1]}}, "backward": {"rev-vdW-DF2_zero_point_change_to_the_top_eV": -0.01, "rev-vdW-DF2_prefactor_over_the_top_at_300_°C_per_s": "2.8e+12", "log10_rate_constant_per_s": {"rev-vdW-DF2": [11.7, 11.8, 11.9], "r²SCAN+rVV10": [11.3, 11.5, 11.6], "optB88-vdW": [11.7, 11.9, 12.0], "RPBE": [10.9, 11.2, 11.4], "range": [0.8, 0.7, 0.6], "range_without_RPBE": [0.4, 0.4, 0.4]}}}, "in_rev-vdW-DF2": {"apart": {"SiFI2*": "Si to 1 Mo and 1 Si; I to 1 Mo (×2)", "SiFI*": "Si to 1 Mo and 1 Si; I to 1 Mo", "I*": "I to 1 Mo and 1 Si"}, "along_the_path": {"before": {"eV_against_the_top_on_the_structures_mesh": -0.22, "parting_Si2–I4_Å": 2.68, "bonded": "Si to 1 Mo and 1 Si; I to 1 Mo (×2)"}, "top": {"eV_against_the_top_on_the_structures_mesh": 0.0, "parting_Si2–I4_Å": 3.44, "bonded": "Si to 1 Mo and 1 Si; I to 1 Mo; I to 1 Mo and 1 Si"}, "after": {"eV_against_the_top_on_the_structures_mesh": -0.01, "parting_Si2–I4_Å": 3.73, "bonded": "Si to 1 Mo and 1 Si; I to 1 Mo; I to 1 Mo and 1 Si"}}, "at_the_top": {"bonds_to_the_slab_Å": {"Si2–Mo(s)": [2.41], "Si2–Si(s)": [2.67], "I3–Mo(s)": [2.96], "I4–Mo(s)": [2.91], "I4–Si(s)": [2.97]}, "own_bonds_Å": {"F1–Si2": 1.61, "Si2–I3": 2.58}, "bader_charge_e": -0.44, "bader_charges_e": {"F1": -0.86, "Si2": 1.17, "I3": -0.37, "I4": -0.38}, "work_function_eV": {"clean": 4.7, "with_it": 4.93}, "d_band_centre_of_the_bonded_atoms_when_clean_eV": -0.28, "largest_move_of_a_slab_atom_Å": 0.15, "wavenumbers_cm-1": "46i 30 45 48 62 90 100 136 158 194 336 827", "structure_Å": "F1 0.00 0.00 3.13; Si2 -0.58 -0.65 1.77; I3 -3.00 -1.20 2.48; I4 0.19 -3.95 2.29; Mo(s) 0.13 -0.84 -0.52; Si(s) -1.47 1.16 0.02; Mo(s) -3.02 -1.09 -0.47; Mo(s) 0.96 -3.91 -0.51; Si(s) -1.38 -3.02 -0.05"}}, "run_times": ["a search for a fragment's poses with the learned potential PET-MAD (76 atoms): 322 s on 16 vCPUs (AMD EPYC).", "a search for a step's saddles with the learned potential PET-MAD (76 atoms): 600 s on 16 vCPUs (Intel Xeon).", "rev-vdW-DF2 search for a saddle and its ends in our DFT code, with the learned potential PET-MAD choosing the steps, 2 runs (76 atoms): 454 to 873 s each on 16 vCPUs (Intel Xeon).", "rev-vdW-DF2 relaxation of a slab in our DFT code (72 atoms): 31 s on 16 vCPUs (AMD EPYC).", "rev-vdW-DF2 single point on a slab in our DFT code, with a search for lower electronic states, 3 runs (72 to 76 atoms): 19 to 1,060 s each on 16 vCPUs (AMD EPYC, Intel Xeon).", "r²SCAN+rVV10 single point on a slab in our DFT code, with a search for lower electronic states, 2 runs (72 to 76 atoms): 95 to 224 s each on 16 vCPUs (AMD EPYC, Intel Xeon).", "optB88-vdW single point on a slab in our DFT code, with a search for lower electronic states, 2 runs (72 to 76 atoms): 30 to 45 s each on 16 vCPUs (AMD EPYC).", "RPBE single point on a slab in our DFT code, with a search for lower electronic states, 2 runs (72 to 76 atoms): 39 to 43 s each on 16 vCPUs (AMD EPYC).", "searches for saddles and their ends with a learned potential, and not DFT (76 atoms): 12 s on one shared H100.", "rev-vdW-DF2 force constants of an adsorbate by finite differences in our DFT code (76 atoms): 306 s on 16 vCPUs (AMD EPYC)."]}